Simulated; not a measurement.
{"formula": "Ba2Gd(BO3)2Cl", "space_group": "P2_1/m", "property": "Mössbauer parameters", "of": {"nucleus": "155Gd"}, "method": {"name": "r²SCAN", "program": "dft", "known_error": "In our tests its isomer shifts missed 17 measured ones by 0.02 mm/s on average, of a range of 0.7."}, "notes": ["The parameters are for atoms at rest. Velocities are for the γ ray of 86.5 keV. The coupling is eQVzz, for the ground level's tabulated quadrupole moment Q of +1270 mb (Stone, IAEA, INDC(NDS)-0833, 2021).", "The isomer shift is against a source in SmPd₃, from the density at the nucleus by a straight line that is fitted to the measured shifts of 17 sites. Thirteen of those sites are in closely related silicides, and none is in an oxide. In our tests on three metals, Vzz was 0.4 to 1.6 times the measured one.", "Spin–orbit coupling is left out, which can move the gradients at and beside Gd. In our tests it moved some heavy elements' by next to nothing, and Bi's in Bi₂Se₃ by over half.", "The gradients are those of the magnetic state, whose order, uneven filling of the orbitals or slight distortion can give a site a gradient or an asymmetry that the structure's symmetry forbids.", "The remaining notes are on the crystal's structure and ground state.", "The gap in r²SCAN is typically 20 to 30% too narrow, by our tests.", "r²SCAN can choose the wrong magnetic order, or give one to a crystal that really has none."], "values": {"sites": {"Gd": {"isomer_shift_mm_per_s": 0.53, "quadrupole_coupling_mm_per_s": -1.26, "Vzz_1e21_V_per_m2": -2.86, "asymmetry": 0.01, "Vzz_axis": "at 43° to its shortest bond (to O)"}}}, "structure": {"cell": {"a": 6.478, "b": 5.336, "c": 11.384, "beta": 95.91}, "sites": [["Ba", "2e", 0.0939, 0.25, 0.2084], ["Ba", "2e", 0.3413, 0.25, 0.5735], ["Gd", "2e", 0.3461, 0.25, 0.9114], ["B", "2e", 0.6249, 0.25, 0.2778], ["B", "2e", 0.7894, 0.25, 0.9246], ["O", "2e", 0.4748, 0.25, 0.3545], ["O", "2e", 0.9902, 0.25, 0.9023], ["O", "4f", 0.2893, 0.5292, 0.7584], ["O", "4f", 0.3227, 0.5306, 0.0673], ["Cl", "2e", 0.8497, 0.25, 0.5848]], "relaxed_in": "r²SCAN", "starting_structure": "a calculated one from the Materials Project"}, "ground_state": {"method": "r²SCAN", "program": "dft", "energy_above_hull_meV_per_atom": 0, "magnetic_order": "antiferromagnetic"}, "notes_on_the_results": {"notes": ["No hyperfine field is given, since in our tests at Eu and Gd its contact part was 3 to 8 times the whole measured field."]}, "run_times": {"this_property": ["r²SCAN single point with electric field gradients (24 atoms, 108 k-points, spin-polarised): 68 s on 16 vCPUs (AMD EPYC)."]}}